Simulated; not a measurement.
{"formula": "HfZr4Zn5", "space_group": "P4/mmm", "property": "relaxed structure and formation energy", "method": {"name": "r²SCAN", "program": "dft", "known_error": "On alloys and other crystals with few anions or none in our tests, it missed measured formation enthalpies by 0.05 eV per atom and volumes by 1.5% on average. Its competing phases and elements may have used any of our builds. Put on one zero, their energies agreed within 0.13 meV per atom in nine of ten, but about one magnetic run in fifty ended in another state."}, "notes": ["A learned potential took the relaxation's first steps, and DFT finished it. No distortion of lower symmetry was looked for, except any that an order of spins or orbitals brings, so the crystal may be unstable against one.", "The values with spin–orbit coupling rest on a further run, with no atom moved. All the others leave it out.", "The hull is built from a list of measured and predicted phases of these elements, in the same method. Most of those were relaxed by a learned potential and then loosely by DFT, which in a few left the potential's cell as it was.", "In our tests the cohesive energies of 22 transition metals missed by 0.4 eV per atom on average, and a compound carries its elements' errors in proportion.", "The states at the Fermi level are averaged over about 0.1 eV.", "A label such as Zr1 counts that element's sites, in the structure's order.", "The formation energy is relative to hcp Hf, ω-Zr (lower in r²SCAN than its usual form) and hcp Zn.", "Our list of phases has no other structure of this formula, so none was compared."], "structure": {"cell": {"a": 3.309, "c": 16.619}, "sites": [["Hf", "1a", 0, 0, 0], ["Zr", "2g", 0, 0, 0.1985], ["Zr", "2g", 0, 0, 0.3994], ["Zn", "1d", 0.5, 0.5, 0.5], ["Zn", "2h", 0.5, 0.5, 0.0965], ["Zn", "2h", 0.5, 0.5, 0.299]], "relaxed_in": "r²SCAN", "before_relaxation": {"source": "a calculated one from the Alexandria database", "space_group": "P4/mmm", "cell": {"a": 3.332, "c": 16.693}, "sites": [["Hf", "1a", 0, 0, 0], ["Zr", "2g", 0, 0, 0.1986], ["Zr", "2g", 0, 0, 0.3994], ["Zn", "1d", 0.5, 0.5, 0.5], ["Zn", "2h", 0.5, 0.5, 0.0967], ["Zn", "2h", 0.5, 0.5, 0.2991]]}}, "values": {"formation_energy_eV_per_atom": -0.306, "energy_above_hull_meV_per_atom": 6, "cohesive_energy_eV_per_atom": 3.95, "band_gap_eV": 0.0, "states_at_fermi_level_per_eV_per_atom": 0.17, "unenhanced_sommerfeld_coefficient_mJ_per_K2_per_mol_of_atoms": 0.39, "density_g_per_cm3": 7.94, "volume_Å3_per_atom": 18.2, "magnetic_order": "none", "formation_energy_with_spin_orbit_eV_per_atom": -0.306, "band_gap_with_spin_orbit_eV": 0.0, "states_at_fermi_level_with_spin_orbit_per_eV_per_atom": 0.17, "dimensions_of_bonding": 3, "is_polar": false, "nearest_neighbours_Å": {"Hf–Zn": 2.84, "Zr–Zn": 2.87}, "neighbours": {"Hf": "8 Zn at 2.84 Å, 2 Zr at 3.30 Å and 4 Hf at 3.31 Å", "Zr1": "8 Zn (4 at 2.88 and 4 at 2.89 Å), 1 Hf at 3.30 Å and 5 Zr (4 at 3.31 and 1 at 3.34 Å)", "Zr2": "8 Zn (4 at 2.87 and 4 at 2.88 Å) and 6 Zr (4 at 3.31 and 2 at 3.34 Å)", "Zn1": "8 Zr at 2.88 Å and 6 Zn (4 at 3.31 and 2 at 3.34 Å)", "Zn2": "4 Hf at 2.84 Å, 4 Zr at 2.89 Å and 6 Zn (1 at 3.21, 4 at 3.31 and 1 at 3.37 Å)", "Zn3": "8 Zr (4 at 2.87 and 4 at 2.88 Å) and 6 Zn (4 at 3.31, 1 at 3.34 and 1 at 3.37 Å)"}, "lowest_mixture_of_other_formulas": [{"formula": "ZrZn", "space_group": "Pm-3m", "share_of_atoms": 0.7, "formation_energy_eV_per_atom": -0.322, "structure_is_from": "the Materials Project"}, {"formula": "Hf2Zn", "space_group": "I4/mmm", "share_of_atoms": 0.15, "formation_energy_eV_per_atom": -0.202, "structure_is_from": "the Materials Project"}, {"formula": "ZrZn2", "space_group": "Fd-3m", "share_of_atoms": 0.15, "formation_energy_eV_per_atom": -0.374, "structure_is_from": "the Materials Project"}], "energy_above_that_mixture_meV_per_atom": 6}, "notes_on_the_results": {"notes": ["The relaxed crystal is itself among the listed phases, one from Alexandria.", "No lower state came from starting with parallel spins.", "It has no gap, as the valence and conduction bands overlap, by at least 0.63 eV.", "With spin–orbit coupling it has no gap, as the valence and conduction bands overlap by at least 0.52 eV. Without it there is none, as they overlap by at least 0.63 eV. The two overlaps come from different k-points, so a change in them needn't all be the coupling's."]}, "run_times": {"relaxation_and_ground_state": ["The learned potential PET-MAD, first guess at the structure, which DFT may not use (10 atoms): 11 s on 4 vCPUs (AMD EPYC).", "r²SCAN single point, 5 runs (10 atoms): from 13 s (50 k-points, spin-polarised) to 25 s (256 k-points, spin-polarised, light settings) on 4 vCPUs (AMD EPYC), summing to 89 s.", "r²SCAN relaxation (10 atoms, 256 k-points, 4 steps): 10 s on 16 vCPUs (AMD EPYC).", "r²SCAN single point with band energies, 2 runs (10 atoms, 288 k-points): 12 s (bands at 141 k-points) and 20 s (bands at 388 k-points) on 16 vCPUs (AMD EPYC).", "r²SCAN single point with band energies, 2 runs (10 atoms, 288 k-points): 13 s (bands at 10 k-points) and 15 s (bands at 11 k-points) on 4 vCPUs (AMD EPYC).", "r²SCAN single point with density of states (10 atoms, 98 k-points, 784-point k-mesh for the density of states): 16 s on 4 vCPUs (AMD EPYC).", "r²SCAN+SOC single point with density of states (10 atoms, 98 k-points, 784-point k-mesh for the density of states): 21 s on 16 vCPUs (AMD EPYC).", "r²SCAN+SOC single point with band energies (10 atoms, 98 k-points, bands at 12 k-points): 11 s on 16 vCPUs (AMD EPYC).", "Together these used 29 vCPU-minutes."]}}